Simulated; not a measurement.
{"formula": "ErCl3", "space_group": "C2/m", "property": "relaxed structure and ground state", "method": {"name": "PBE", "program": "our DFT code", "in_general": "The crystal is relaxed with density functional theory in our DFT code, a plane-wave PAW code, using PBE, a GGA functional, with spin. DFT starts from a learned potential's guess (PET-MAD or PET-OMat) where that lies near the starting structure, and from the starting structure too where the guess goes far. A few collinear magnetic orders are tried wherever a moment survives, and the relaxation keeps the starting symmetry unless such an order lowers it. All this is at 0 K, for perfectly ordered crystals, without zero-point energy, spin–orbit coupling, a Hubbard U or long-range dispersion forces.", "caveats": ["Holding 4f in the core can leave false steps in formation energy against La and Lu, which keep it in the valence. We haven't measured them in PBE. A frozen 4f shell overstates the lanthanides' contraction. In our r²SCAN tests against measured cells, insulators' volumes were typically 2% too large with Pr or Nd and 1 to 2% too small with Dy to Tm, against 0.5% too large with Y, La or Lu.", "Our PAW files hold the 4f electrons of Er in the core, as those of a trivalent ion, so its 4f moments and levels are left out unless a method treats that shell by name."]}, "notes": ["Er is calculated as trivalent, with its 4f electrons held in the core, so their moment and levels are left out. Its PAW file is pslibrary's, regenerated by Quantum ESPRESSO 7.5's atomic code with an added f projector that was set by agreement with VASP.", "Holding 4f in the core can leave false steps in formation energy against La and Lu, which keep it in the valence. We haven't measured them in PBE. A frozen 4f shell overstates the lanthanides' contraction. In our r²SCAN tests against measured cells, insulators' volumes were typically 2% too large with Pr or Nd and 1 to 2% too small with Dy to Tm, against 0.5% too large with Y, La or Lu."], "values": {"volume_Å3_per_atom": 35.26, "density_g_per_cm3": 3.22, "formation_energy_eV_per_atom": -2.345, "band_gap_eV": 5.24, "least_direct_gap_eV": 5.27, "magnetic_order_without_4f_moments": "none"}, "structure": {"cell": {"a": 6.904, "b": 11.95, "c": 7.196, "beta": 108.17}, "sites": [["Er", "4g", 0, 0.1666, 0], ["Cl", "4i", 0.1959, 0, 0.2181], ["Cl", "8j", 0.2423, 0.187, 0.7826]], "relaxed_in": "PBE", "starting_structure": "a measured one from the Crystallography Open Database", "before_relaxation": {"space_group": "C2/m", "cell": {"a": 6.804, "b": 11.746, "c": 6.319, "beta": 110.85}, "sites": [["Er", "4g", 0, 0.1662, 0], ["Cl", "4i", 0.2199, 0, 0.2475], ["Cl", "8j", 0.2411, 0.1776, 0.7537]]}}, "measured": ["Measured at an unlisted temperature: a = 6.804 Å, b = 11.746 Å, c = 6.319 Å and β = 110.85° (European Physical Journal B, 2000; COD 6000034). The relaxed volume is 19.5% larger. In the measured cell, the relaxed fractional coordinates put every atom within 0.22 Å of its measured place."], "notes_on_the_results": {"notes": ["Relaxed ErCl₃: space group C2/m, 8 atoms in the primitive cell, 35.26 Å³ per atom, 3.22 g/cm³", "Neighbours: Er has 6 Cl at 2.63 Å [ErCl₆ octahedron, angles 82 to 97°]. Cl1 has 2 Er at 2.63 Å (98° apart). Cl2 has 2 Er at 2.63 Å (98° apart). The shortest Er–Er distance is 3.98 Å.", "The strongest bonds, judged by their lengths, form layers, and the shortest contact between those is Cl–Cl at 4.37 Å.", "DFT ends in this structure both from the starting structure and from a learned potential's guess.", "Formation energy: −2.345 eV per atom, from hcp Er (space group P6_3/mmc) and Cl₂ molecules.", "Magnetism: no moments survive from a start with parallel spins. Er's 4f moment is left out, since its 4f electrons are held in the core.", "Band gap (PBE): 5.24 eV, indirect, from a point near k = (0, 0.5, 0) to the zone-boundary point k = (0, 1, 0). At their nearest, the two edges' k-points lie 0.26 Å⁻¹ apart. The least direct gap is 5.27 eV, at the zone-boundary point k = (0, 1, 0). Here k is in the reciprocal axes of the conventional cell."]}, "run_times": {"this_calculation": ["Our DFT code, PBE single point, 2 runs (8 atoms, spin-polarised): 5 s (32 k-points) and 9 s (36 k-points) on 4 vCPUs.", "Our DFT code, PBE relaxation, 3 runs (8 atoms): from 9 s (30 k-points, 6 steps) to 29 s (32 k-points, 16 steps) on 4 vCPUs (AMD EPYC), summing to 48 s.", "Our DFT code, PBE relaxation (8 atoms, 160 k-points, 2 steps): 8 s on 16 vCPUs (Intel Xeon).", "Our DFT code, PBE single point with band energies, 2 runs (8 atoms, 32 k-points): 4 s (bands at 35 k-points) and 7 s (bands at 83 k-points) on 4 vCPUs (AMD EPYC).", "Together these used 7.0 vCPU-minutes."]}}